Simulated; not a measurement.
{"formula": "SrC2O2N2", "space_group": "R3c", "property": "Seebeck coefficient against doping and temperature", "of": {"carriers": "holes"}, "method": {"name": "Boltzmann equation at a constant relaxation time, on HSE06's bands with spin–orbit coupling, as our own script fitted them to its levels and r²SCAN's", "program": "The DFT code and BoltzTraP2 26.3.1", "known_error": "In our only tests with gaps over 1 eV in r²SCAN, on three oxides and TiCoSb, whose gaps reach 2.2 eV, it fell short of all 14 measured coefficients, typically by a third."}, "notes": ["BoltzTraP2 interpolated the bands from 58 k-points that symmetry leaves distinct, and misses further points near the edges by about 1 meV.", "Each mass is that of one parabolic band with as many holes and the same conductivity or Seebeck coefficient.", "While one sign of carrier conducts, the coefficient depends on how the relaxation time changes with energy, and not on its length. The second set of values has scattering in proportion to the density of states, which in doped crystals missed measurements by more, nearly always falling short, and sometimes had the wrong sign.", "Doping only moves the Fermi level in the static crystal's bands, which is crude at 10²¹ per cm³. Phonon drag and polarons are left out, and whether the crystal can be so doped or so heated isn't calculated.", "The remaining notes are on the crystal's structure and ground state.", "The gap in r²SCAN is typically 20 to 30% too narrow, by our tests."], "caution": "Some of these results are doubtful; see the notes after them.", "values": {"net_doping_per_cm3": [1e+18, 1e+19, 1e+20, 1e+21], "seebeck_coefficient_microvolt_per_K": {"300 K": [781, 583, 384, 176], "600 K": [790, 591, 392, 186], "900 K": [810, 612, 413, 212]}, "seebeck_coefficient_with_scattering_by_density_of_states_microvolt_per_K": {"300 K": [789, 590, 392, 188], "600 K": [801, 603, 404, 198], "900 K": [837, 638, 440, 242]}, "seebeck_coefficient_by_axis_microvolt_per_K": {"a": {"300 K": [722, 523, 324, 124], "600 K": [763, 565, 366, 164], "900 K": [800, 603, 405, 208]}, "c": {"300 K": [783, 584, 385, 177], "600 K": [790, 592, 392, 186], "900 K": [811, 612, 414, 212]}}, "conductivity_over_relaxation_time_1e18_per_ohm_m_s": {"300 K": [0.0072, 0.072, 0.72, 7.0], "600 K": [0.0053, 0.053, 0.53, 4.9], "900 K": [0.0042, 0.042, 0.42, 3.9]}, "conductivity_over_relaxation_time_by_axis_1e18_per_ohm_m_s": {"a": {"300 K": [0.00024, 0.0024, 0.023, 0.18], "600 K": [0.00013, 0.0013, 0.013, 0.11], "900 K": [9.2e-05, 0.00092, 0.0091, 0.082]}, "c": {"300 K": [0.021, 0.21, 2.1, 20], "600 K": [0.016, 0.16, 1.6, 15], "900 K": [0.012, 0.12, 1.2, 12]}}, "fermi_level_below_the_valence_band_top_eV": {"300 K": [-0.18, -0.12, -0.06, 0.0], "600 K": [-0.41, -0.29, -0.17, -0.04], "900 K": [-0.63, -0.46, -0.28, -0.09]}, "conductivity_mass_in_electron_masses": {"300 K": [3.9, 3.9, 3.9, 4.1], "600 K": [5.3, 5.3, 5.3, 5.7], "900 K": [6.7, 6.7, 6.8, 7.2]}, "seebeck_mass_in_electron_masses": {"300 K": [9.3, 9.3, 9.2, 7.8], "600 K": [5.0, 5.0, 4.9, 4.2], "900 K": [3.9, 3.9, 3.9, 3.5]}, "highest_power_factor_over_relaxation_time_1e10_W_per_m_K2_s": {"300 K": 22, "600 K": 17, "900 K": 17}, "doping_at_that_power_factor_per_cm3": {"300 K": 8e+20, "600 K": 8e+20, "900 K": 1e+21}, "seebeck_coefficient_at_that_power_factor_microvolt_per_K": {"300 K": 195, "600 K": 204, "900 K": 212}, "gap_of_these_bands_eV": 5.38}, "structure": {"cell": {"a": 11.914, "c": 12.56}, "sites": [["Sr", "18b", 0.0049, 0.3573, 0], ["C", "18b", 0.1204, 0.022, 0.1416], ["C", "18b", 0.1263, 0.0423, 0.8811], ["O", "18b", 0.141, 0.4278, 0.8132], ["O", "18b", 0.1704, 0.4175, 0.5421], ["N", "18b", 0.023, 0.1247, 0.6405], ["N", "18b", 0.0442, 0.1306, 0.3827]], "relaxed_in": "r²SCAN", "starting_structure": "a measured one from the Crystallography Open Database"}, "ground_state": {"method": "r²SCAN", "program": "dft", "energy_above_hull_meV_per_atom": 0, "magnetic_order": "none"}, "notes_on_the_results": {"notes": ["The bands are r²SCAN's, corrected by a fit to HSE06's own levels at 34 k-points. Near the edges the fit misses a point that is left out of it by about 2 meV, on average.", "The bands have a gap of 5.38 eV, against a gap of 4.47 eV in r²SCAN with spin–orbit coupling.", "Within 0.3 eV of their top, the valence bands have maxima at Γ (one valley, shared by 2 bands), at the zone-boundary point k = (0, 1, 0.5) (one valley, 0.23 eV lower) and at the zone-boundary point k = (0, 1, 0.5) (one valley, 0.26 eV lower). Here k is in the reciprocal axes of the conventional cell. Valleys with a barrier of under 15 meV between them count as one.", "The values without an axis are for grains of all orientations side by side. It can conduct under 5% as well in the plane of a and b as it does at best, so the coefficient there is of little use.", "The highest power factor is sought among the dopings of 10¹⁷ to 10²¹ per cm³ that give the coefficient the carriers' own sign, and leave the Fermi level within 0.5 eV of the gap. At 900 K it is still rising at one of those limits."]}, "run_times": {"this_property": ["r²SCAN+SOC single point with band energies, 4 runs (42 atoms, 3×3×3 k-mesh): from 25 s (bands at 4 k-points) to 2.2 min (bands at 33 k-points) on 16 vCPUs, summing to 5.0 min.", "Gaussian-process model of a hybrid's correction to the bands, 3 runs: 1 to 2 s each on 4 vCPUs (Intel Xeon), summing to 4 s.", "HSE06+SOC single point with band energies, 5 runs (42 atoms, 2×2×2 k-mesh, bands at 6 k-points, light settings): 4.1 to 4.6 min each on 32 vCPUs (AMD EPYC), summing to 22 min.", "BoltzTraP2, band interpolation and Boltzmann transport (42 atoms, 50 bands, 58 irreducible k-points): 7 s on 4 vCPUs (Intel Xeon).", "BoltzTraP2, band interpolation and search for valleys (42 atoms, 50 bands, 58 irreducible k-points): 2 s on 4 vCPUs (Intel Xeon).", "Together these used 13 vCPU-hours."]}}